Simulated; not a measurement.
{"formula": "Mg2Cu3Si", "space_group": "P6_3/mmc", "property": "surface energy and work function", "of": {"face": "(1 0 -1 0)", "termination": "Mg2Cu, with 2 Cu at 0.72 Å beneath it as cut"}, "method": {"name": "r²SCAN on a slab", "program": "dft", "known_error": "In our r²SCAN tests, work functions were 0.2 eV too low on average and up to 0.7 (37 faces of 16 crystals), and five elements' mean surface energies within 21% of measurement; compounds' are untested."}, "notes": ["The surface stress is rough: in our test on one face of a metal, it went from 0.8 to 1.9 N/m with the mesh and the thickness.", "The cut breaks 30.8 Mg–Cu (2.81 to 2.90 Å), 10.3 Cu–Cu (2.46 Å), 10.3 Mg–Mg (3.03 Å) and 10.3 Mg–Si (2.91 Å) bonds per nm², for the two new faces together.", "The slab is bare and stoichiometric. A learned potential (PET-OMat) chose its cut and starting positions, from which r²SCAN relaxed it. A reconstruction may have been missed, and no other thickness was tried."], "structure": {"cell": {"a": 4.977, "c": 7.821}, "sites": [["Mg", "4f", "1/3", "2/3", 0.0607], ["Cu", "6h", 0.8316, 0.6632, 0.25], ["Si", "2a", 0, 0, 0]], "relaxed_in": "r²SCAN", "starting_structure": "a calculated one from the Materials Project", "slab": {"atoms": 36, "thickness_A": 12.9, "surface_cell": {"a": 4.98, "b": 7.82, "gamma": 90.0}}}, "values": {"surface_energy_J_per_m2": 1.33, "work_function_eV": 4.0, "tensile_surface_stress_averaged_over_directions_N_per_m": 1.5, "outer_atoms_move_out_from_slab_middle_A": {"Mg": 0.02, "Cu": -0.06}}, "ground_state": {"method": "r²SCAN", "program": "dft", "energy_above_hull_meV_per_atom": 0, "magnetic_order": "none"}, "run_times": {"this_property": ["The learned potential PET-OMat, first guess at the structure, which DFT may not use (12 atoms): 13 s on 4 vCPUs (AMD EPYC).", "The learned potential PET-OMat, screening and relaxations of candidate slabs, 4 runs (at most 112 atoms): from 69 s (1 face) to 2.6 min (12 faces) on 16 vCPUs, summing to 6.6 min.", "r²SCAN relaxation in a fixed cell, 2 runs (cell with vacuum, 4 steps): 31 s (24 atoms, 64 k-points) and 39 s (36 atoms, 40 k-points) on 4 vCPUs (AMD EPYC 9R45).", "r²SCAN relaxation in a fixed cell, 4 runs (cell with vacuum): from 63 s (36 atoms, 32 k-points, 4 steps) to 2.2 min (72 atoms, 16 k-points, 4 steps) on 16 vCPUs (AMD EPYC), summing to 6.7 min.", "r²SCAN single point, 6 runs: from 17 s (12 atoms, 1,089 k-points) to 4.0 min (24 atoms, 648 k-points) on 4 vCPUs (AMD EPYC), summing to 9.2 min.", "r²SCAN single point, 5 runs: from 30 s (24 atoms, 693 k-points) to 2.9 min (72 atoms, 36 k-points, cell with vacuum) on 16 vCPUs (AMD EPYC), summing to 8.5 min.", "Together these used 6.5 vCPU-hours.", "These runs were for 6 cuts of its faces together."]}}